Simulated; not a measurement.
{"material": "In₀.₃₇₅Ga₀.₆₂₅P₀.₅Sb₀.₅/Zn₀.₀₆₂₅Mg₀.₉₃₇₅Se on InP(110)", "family": "junctions between semiconductors of different families", "design": {"substrate": "InP", "face": "110", "first": "In0.375Ga0.625P0.5Sb0.5", "second": "Zn0.0625Mg0.9375Se"}, "junction": "In₀.₃₇₅Ga₀.₆₂₅P₀.₅Sb₀.₅/Zn₀.₀₆₂₅Mg₀.₉₃₇₅Se on InP(110)", "substrate": "InP", "face": "110", "method": "VASP. Each layer is strained to the substrate's lattice and relaxed in r²SCAN+rVV10. Its band edges are HSE06's, plus the shift that spin–orbit coupling gives the valence edge in r²SCAN. A superlattice of the two, relaxed in r²SCAN, lines them up. An alloy's conduction edge is the centre of its lowest unfolded valley. Its valence edge comes from the centre of its cell's three top levels, split again by the standard three-band formula, with its parents' calculated splitting under this strain and the cell's own strength of spin–orbit coupling.", "check_against_measurements": {"summary": "Against 14 measured junctions between families, the barrier for holes missed by 0.38 eV on average and by up to 0.75. Ten have germanium or its tin alloy as one side, six of them from one laboratory, and all ten steps came out too large in size. Only two join a III–V to a II–VI, and both came out about 0.2 eV too small. The other two, with silicon and copper chloride, came out 0.6 eV too small, and silicon-rich layers were left out of these rules after that was seen. Ten were measured on (001), where the offset depends on the interface's make-up, and all were calculated on (110). Barriers for electrons missed by 0.34 on average, their changes were no better than predicting none, and the gaps weren't scored.", "properties": {"barrier for holes": {"bar": "missed, with values 0.38 eV off on average against a bar of 0.34, though its error in a change is 0.17 where predicting no change has 0.49", "least_change_taken_as_resolved": "0.65 eV"}}, "failed": {"barrier for electrons": "an error in a change of 0.34 eV, against a bar of 0.17 and 0.33 for predicting no change"}}, "limits": "The atoms are at rest and the interfaces abrupt. Each layer is taken as coherent and uniform, whether or not it could be grown so. This method's gaps are mostly too small, by up to about 0.3 eV in cubic III–V compounds, 0.5 in cubic II–VI ones and 0.9 in ZnO, so it can close a narrow gap that is really open. Real interfaces between families mix and dope each other, which is left out. Against the centre of the top levels in cells of 256 atoms, in r²SCAN without spin–orbit coupling, an alloy's valence edge was mostly within 0.04 eV, but up to 0.12 too low in alloys of very unlike anions, whose highest, partly localised level lay up to 0.18 above it. The small cell also mixes the valleys, so the conduction edge can lie 0.3 eV above the cell's lowest level, and is then uncertain by about 0.1.", "definition": "A barrier is the step in energy that a carrier meets in passing from the first layer into the second, as the mean of the superlattice's two interfaces. For electrons it is the second layer's conduction edge less the first's, and for holes the first layer's valence edge less the second's.", "barriers_eV": {"HSE06": {"electrons": 0.38, "holes": 2.126}, "HSE06 with spin–orbit coupling": {"electrons": 0.38, "holes": 2.144}}, "alignment_as_calculated": "of type I, with both carriers in the first layer, though its smaller barrier is near enough to zero for the method's error to change the type", "first_layer": {"material": "In0.375Ga0.625P0.5Sb0.5", "cell": "one special quasirandom structure of 32 atoms", "unstrained_a_by_Vegards_law_A": 5.935, "mean_strain_in_plane_percent": -0.84, "strain_along_growth_axis_percent": 0.25, "mean_tensile_stress_in_plane_GPa": -1.0, "mean_bond_lengths_A": {"Ga–P": 2.397, "Ga–Sb": 2.629, "In–P": 2.554, "In–Sb": 2.755}, "band_gap_eV": {"HSE06": 1.018, "HSE06 with spin–orbit coupling": 0.885}, "HSE06_valleys_above_conduction_edge_eV": {"Γ": [0.0], "L": [0.4, 0.43, 0.26, 0.31], "Δ": [0.66, 0.66, 0.41], "X": [0.72, 0.72, 0.45]}, "splitting_of_top_two_valence_bands_from_its_parents_under_this_strain_eV": 0.064, "small_cells_own_highest_level_above_the_valence_edge_eV": 0.096, "structure_before_relaxing": {"cell_A": [[8.323, 0.0, 0.0], [0.0, 11.77, 0.0], [0.0, 0.0, 8.436]], "symbols": ["In", "P", "In", "Sb", "Ga", "P", "In", "Sb", "Ga", "Sb", "Ga", "Sb", "Ga", "P", "Ga", "P", "Ga", "Sb", "Ga", "Sb", "In", "P", "In", "P", "In", "Sb", "Ga", "P", "Ga", "Sb", "Ga", "P"], "positions_A": [[0.0, 0.0, 1.055], [0.0, 1.471, 3.164], [2.081, 2.942, 3.164], [2.081, 4.414, 1.055], [0.0, 0.0, 5.273], [0.0, 1.471, 7.382], [2.081, 2.942, 7.382], [2.081, 4.414, 5.273], [0.0, 5.885, 1.055], [0.0, 7.356, 3.164], [2.081, 8.828, 3.164], [2.081, 10.299, 1.055], [0.0, 5.885, 5.273], [0.0, 7.356, 7.382], [2.081, 8.828, 7.382], [2.081, 10.299, 5.273], [4.161, 0.0, 1.055], [4.161, 1.471, 3.164], [6.242, 2.942, 3.164], [6.242, 4.414, 1.055], [4.161, 0.0, 5.273], [4.161, 1.471, 7.382], [6.242, 2.942, 7.382], [6.242, 4.414, 5.273], [4.161, 5.885, 1.055], [4.161, 7.356, 3.164], [6.242, 8.828, 3.164], [6.242, 10.299, 1.055], [4.161, 5.885, 5.273], [4.161, 7.356, 7.382], [6.242, 8.828, 7.382], [6.242, 10.299, 5.273]]}, "structure_after_relaxing": {"cell_A": [[8.323, 0.0, 0.0], [0.0, 11.77, 0.0], [0.0, 0.0, 8.415]], "symbols": ["In", "P", "In", "Sb", "Ga", "P", "In", "Sb", "Ga", "Sb", "Ga", "Sb", "Ga", "P", "Ga", "P", "Ga", "Sb", "Ga", "Sb", "In", "P", "In", "P", "In", "Sb", "Ga", "P", "Ga", "Sb", "Ga", "P"], "positions_A": [[-0.132, 0.088, 1.082], [-0.158, 1.363, 3.342], [1.889, 2.828, 3.196], [1.904, 4.429, 0.977], [-0.055, -0.075, 5.272], [-0.038, 1.28, 7.217], [2.096, 2.641, 7.316], [2.093, 4.549, 5.319], [-0.049, 6.119, 0.848], [-0.045, 7.424, 3.15], [2.032, 8.963, 3.36], [2.138, 10.254, 1.04], [-0.15, 5.967, 5.383], [-0.084, 7.451, 7.292], [1.887, 8.824, 7.193], [1.907, 10.3, 5.306], [4.352, -0.088, 0.911], [4.282, 1.418, 3.091], [6.414, 2.966, 3.363], [6.377, 4.36, 1.122], [4.169, -0.214, 5.352], [4.236, 1.275, 7.402], [6.265, 2.819, 7.226], [6.317, 4.441, 5.244], [4.155, 5.961, 1.085], [4.207, 7.546, 3.315], [6.284, 9.095, 3.151], [6.23, 10.253, 0.997], [4.391, 5.821, 5.251], [4.195, 7.502, 7.228], [6.382, 8.96, 7.327], [6.382, 10.262, 5.28]]}}, "second_layer": {"material": "Zn0.0625Mg0.9375Se", "cell": "one special quasirandom structure of 32 atoms", "unstrained_a_by_Vegards_law_A": 5.916, "mean_strain_in_plane_percent": -0.52, "strain_along_growth_axis_percent": 0.45, "mean_tensile_stress_in_plane_GPa": -0.4, "mean_bond_lengths_A": {"Mg–Se": 2.562, "Zn–Se": 2.478}, "band_gap_eV": {"HSE06": 3.524, "HSE06 with spin–orbit coupling": 3.41}, "HSE06_valleys_above_conduction_edge_eV": {"Γ": [0.0], "X": [0.71, 0.71, 0.69], "Δ": [0.89, 0.89, 0.88], "L": [1.62, 1.62, 1.57, 1.57]}, "splitting_of_top_two_valence_bands_from_its_parents_under_this_strain_eV": 0.033, "small_cells_own_highest_level_above_the_valence_edge_eV": 0.001, "structure_before_relaxing": {"cell_A": [[8.323, 0.0, 0.0], [0.0, 11.77, 0.0], [0.0, 0.0, 8.393]], "symbols": ["Zn", "Se", "Mg", "Se", "Mg", "Se", "Mg", "Se", "Mg", "Se", "Mg", "Se", "Mg", "Se", "Mg", "Se", "Mg", "Se", "Mg", "Se", "Mg", "Se", "Mg", "Se", "Mg", "Se", "Mg", "Se", "Mg", "Se", "Mg", "Se"], "positions_A": [[0.0, 0.0, 1.049], [0.0, 1.471, 3.147], [2.081, 2.942, 3.147], [2.081, 4.414, 1.049], [0.0, 0.0, 5.246], [0.0, 1.471, 7.344], [2.081, 2.942, 7.344], [2.081, 4.414, 5.246], [0.0, 5.885, 1.049], [0.0, 7.356, 3.147], [2.081, 8.828, 3.147], [2.081, 10.299, 1.049], [0.0, 5.885, 5.246], [0.0, 7.356, 7.344], [2.081, 8.828, 7.344], [2.081, 10.299, 5.246], [4.161, 0.0, 1.049], [4.161, 1.471, 3.147], [6.242, 2.942, 3.147], [6.242, 4.414, 1.049], [4.161, 0.0, 5.246], [4.161, 1.471, 7.344], [6.242, 2.942, 7.344], [6.242, 4.414, 5.246], [4.161, 5.885, 1.049], [4.161, 7.356, 3.147], [6.242, 8.828, 3.147], [6.242, 10.299, 1.049], [4.161, 5.885, 5.246], [4.161, 7.356, 7.344], [6.242, 8.828, 7.344], [6.242, 10.299, 5.246]]}, "structure_after_relaxing": {"cell_A": [[8.323, 0.0, 0.0], [0.0, 11.77, 0.0], [0.0, 0.0, 8.404]], "symbols": ["Zn", "Se", "Mg", "Se", "Mg", "Se", "Mg", "Se", "Mg", "Se", "Mg", "Se", "Mg", "Se", "Mg", "Se", "Mg", "Se", "Mg", "Se", "Mg", "Se", "Mg", "Se", "Mg", "Se", "Mg", "Se", "Mg", "Se", "Mg", "Se"], "positions_A": [[0.0, -0.003, 1.058], [0.0, 1.414, 3.09], [2.074, 2.936, 3.126], [2.078, 4.42, 1.045], [0.0, -0.015, 5.244], [-0.0, 1.399, 7.412], [2.061, 2.932, 7.367], [2.078, 4.382, 5.249], [-0.0, 5.909, 1.053], [-0.0, 7.35, 3.161], [2.076, 8.841, 3.148], [2.026, 10.344, 1.057], [-0.0, 5.868, 5.25], [-0.0, 7.349, 7.345], [2.069, 8.85, 7.367], [2.09, 10.293, 5.254], [4.161, 0.02, 1.053], [4.161, 1.471, 3.151], [6.249, 2.936, 3.127], [6.245, 4.42, 1.045], [4.161, 0.023, 5.256], [4.161, 1.475, 7.358], [6.261, 2.932, 7.367], [6.244, 4.382, 5.249], [4.161, 5.903, 1.051], [4.161, 7.361, 3.149], [6.246, 8.841, 3.148], [6.296, 10.344, 1.057], [4.161, 5.888, 5.252], [4.161, 7.369, 7.357], [6.254, 8.851, 7.367], [6.232, 10.293, 5.254]]}}, "superlattice_before_relaxing": {"cell_A": [[8.323, 0.0, 0.0], [0.0, 11.77, 0.0], [0.0, 0.0, 33.638]], "symbols": ["In", "P", "In", "Sb", "Ga", "P", "In", "Sb", "Ga", "Sb", "Ga", "Sb", "Ga", "P", "Ga", "P", "Ga", "Sb", "Ga", "Sb", "In", "P", "In", "P", "In", "Sb", "Ga", "P", "Ga", "Sb", "Ga", "P", "In", "P", "In", "Sb", "Ga", "P", "In", "Sb", "Ga", "Sb", "Ga", "Sb", "Ga", "P", "Ga", "P", "Ga", "Sb", "Ga", "Sb", "In", "P", "In", "P", "In", "Sb", "Ga", "P", "Ga", "Sb", "Ga", "P", "Zn", "Se", "Mg", "Se", "Mg", "Se", "Mg", "Se", "Mg", "Se", "Mg", "Se", "Mg", "Se", "Mg", "Se", "Mg", "Se", "Mg", "Se", "Mg", "Se", "Mg", "Se", "Mg", "Se", "Mg", "Se", "Mg", "Se", "Mg", "Se", "Zn", "Se", "Mg", "Se", "Mg", "Se", "Mg", "Se", "Mg", "Se", "Mg", "Se", "Mg", "Se", "Mg", "Se", "Mg", "Se", "Mg", "Se", "Mg", "Se", "Mg", "Se", "Mg", "Se", "Mg", "Se", "Mg", "Se", "Mg", "Se"], "positions_A": [[8.191, 0.088, 1.082], [8.164, 1.363, 3.342], [1.889, 2.828, 3.196], [1.904, 4.429, 0.977], [8.268, 11.695, 5.272], [8.284, 1.28, 7.217], [2.096, 2.641, 7.316], [2.093, 4.549, 5.319], [8.274, 6.119, 0.848], [8.277, 7.424, 3.15], [2.032, 8.963, 3.36], [2.138, 10.254, 1.04], [8.172, 5.967, 5.383], [8.239, 7.451, 7.292], [1.887, 8.824, 7.193], [1.907, 10.3, 5.306], [4.352, 11.682, 0.911], [4.282, 1.418, 3.091], [6.414, 2.966, 3.363], [6.377, 4.36, 1.122], [4.169, 11.556, 5.352], [4.236, 1.275, 7.402], [6.265, 2.819, 7.226], [6.317, 4.441, 5.244], [4.155, 5.961, 1.085], [4.207, 7.546, 3.315], [6.284, 9.095, 3.151], [6.23, 10.253, 0.997], [4.391, 5.821, 5.251], [4.195, 7.502, 7.228], [6.382, 8.96, 7.327], [6.382, 10.262, 5.28], [8.191, 0.088, 9.497], [8.164, 1.363, 11.757], [1.889, 2.828, 11.611], [1.904, 4.429, 9.392], [8.268, 11.695, 13.687], [8.284, 1.28, 15.631], [2.096, 2.641, 15.731], [2.093, 4.549, 13.734], [8.274, 6.119, 9.262], [8.277, 7.424, 11.565], [2.032, 8.963, 11.775], [2.138, 10.254, 9.454], [8.172, 5.967, 13.798], [8.239, 7.451, 15.707], [1.887, 8.824, 15.608], [1.907, 10.3, 13.721], [4.352, 11.682, 9.326], [4.282, 1.418, 11.506], [6.414, 2.966, 11.778], [6.377, 4.36, 9.537], [4.169, 11.556, 13.766], [4.236, 1.275, 15.817], [6.265, 2.819, 15.641], [6.317, 4.441, 13.658], [4.155, 5.961, 9.5], [4.207, 7.546, 11.73], [6.284, 9.095, 11.566], [6.23, 10.253, 9.412], [4.391, 5.821, 13.666], [4.195, 7.502, 15.643], [6.382, 8.96, 15.742], [6.382, 10.262, 13.695], [0.0, 11.767, 17.887], [0.0, 1.414, 19.919], [2.074, 2.936, 19.956], [2.078, 4.42, 17.875], [0.0, 11.755, 22.074], [8.323, 1.399, 24.241], [2.061, 2.932, 24.197], [2.078, 4.382, 22.078], [8.323, 5.909, 17.883], [8.323, 7.35, 19.991], [2.076, 8.841, 19.977], [2.026, 10.344, 17.886], [8.323, 5.868, 22.079], [8.323, 7.349, 24.174], [2.069, 8.85, 24.197], [2.09, 10.293, 22.083], [4.161, 0.02, 17.882], [4.161, 1.471, 19.98], [6.249, 2.936, 19.956], [6.245, 4.42, 17.875], [4.161, 0.023, 22.085], [4.161, 1.475, 24.187], [6.261, 2.932, 24.197], [6.244, 4.382, 22.078], [4.161, 5.903, 17.881], [4.161, 7.361, 19.979], [6.246, 8.841, 19.978], [6.296, 10.344, 17.886], [4.161, 5.888, 22.082], [4.161, 7.369, 24.186], [6.254, 8.851, 24.197], [6.232, 10.293, 22.083], [0.0, 11.767, 26.291], [0.0, 1.414, 28.324], [2.074, 2.936, 28.36], [2.078, 4.42, 26.279], [0.0, 11.755, 30.478], [8.323, 1.399, 32.645], [2.061, 2.932, 32.601], [2.078, 4.382, 30.482], [8.323, 5.909, 26.287], [8.323, 7.35, 28.395], [2.076, 8.841, 28.381], [2.026, 10.344, 26.29], [8.323, 5.868, 30.483], [8.323, 7.349, 32.578], [2.069, 8.85, 32.601], [2.09, 10.293, 30.487], [4.161, 0.02, 26.287], [4.161, 1.471, 28.384], [6.249, 2.936, 28.36], [6.245, 4.42, 26.279], [4.161, 0.023, 30.489], [4.161, 1.475, 32.591], [6.261, 2.932, 32.601], [6.244, 4.382, 30.482], [4.161, 5.903, 26.285], [4.161, 7.361, 28.383], [6.246, 8.841, 28.382], [6.296, 10.344, 26.291], [4.161, 5.888, 30.486], [4.161, 7.369, 32.59], [6.254, 8.851, 32.601], [6.232, 10.293, 30.487]]}, "superlattice_after_relaxing": {"cell_A": [[8.323, 0.0, 0.0], [0.0, 11.77, 0.0], [0.0, 0.0, 33.638]], "symbols": ["In", "P", "In", "Sb", "Ga", "P", "In", "Sb", "Ga", "Sb", "Ga", "Sb", "Ga", "P", "Ga", "P", "Ga", "Sb", "Ga", "Sb", "In", "P", "In", "P", "In", "Sb", "Ga", "P", "Ga", "Sb", "Ga", "P", "In", "P", "In", "Sb", "Ga", "P", "In", "Sb", "Ga", "Sb", "Ga", "Sb", "Ga", "P", "Ga", "P", "Ga", "Sb", "Ga", "Sb", "In", "P", "In", "P", "In", "Sb", "Ga", "P", "Ga", "Sb", "Ga", "P", "Zn", "Se", "Mg", "Se", "Mg", "Se", "Mg", "Se", "Mg", "Se", "Mg", "Se", "Mg", "Se", "Mg", "Se", "Mg", "Se", "Mg", "Se", "Mg", "Se", "Mg", "Se", "Mg", "Se", "Mg", "Se", "Mg", "Se", "Mg", "Se", "Zn", "Se", "Mg", "Se", "Mg", "Se", "Mg", "Se", "Mg", "Se", "Mg", "Se", "Mg", "Se", "Mg", "Se", "Mg", "Se", "Mg", "Se", "Mg", "Se", "Mg", "Se", "Mg", "Se", "Mg", "Se", "Mg", "Se", "Mg", "Se"], "positions_A": [[8.2, 0.109, 1.305], [8.183, 1.542, 3.433], [1.898, 3.018, 3.131], [1.964, 4.446, 0.781], [8.279, 11.839, 5.35], [8.283, 1.412, 7.298], [2.09, 2.783, 7.358], [2.075, 4.664, 5.329], [8.307, 6.044, 1.063], [8.276, 7.543, 3.237], [2.037, 9.084, 3.46], [2.153, 10.325, 1.154], [8.167, 6.092, 5.459], [8.239, 7.576, 7.361], [1.888, 8.944, 7.275], [1.906, 10.418, 5.398], [4.324, 11.755, 1.159], [4.278, 1.6, 3.213], [6.411, 3.132, 3.416], [6.372, 4.343, 1.086], [4.161, 11.68, 5.426], [4.227, 1.412, 7.465], [6.261, 2.947, 7.295], [6.313, 4.573, 5.315], [4.182, 5.997, 1.09], [4.203, 7.643, 3.307], [6.274, 9.218, 3.278], [6.195, 10.355, 1.174], [4.376, 5.935, 5.272], [4.195, 7.62, 7.262], [6.38, 9.084, 7.4], [6.386, 10.397, 5.373], [8.189, 0.209, 9.571], [8.161, 1.498, 11.826], [1.896, 2.949, 11.701], [1.906, 4.55, 9.466], [8.273, 11.846, 13.767], [8.296, 1.348, 15.782], [2.065, 2.787, 15.826], [2.072, 4.682, 13.83], [8.279, 6.246, 9.323], [8.268, 7.567, 11.602], [2.039, 9.087, 11.842], [2.14, 10.377, 9.528], [8.173, 6.108, 13.816], [8.271, 7.52, 15.725], [1.904, 8.882, 15.565], [1.918, 10.448, 13.773], [4.342, 11.817, 9.38], [4.29, 1.55, 11.554], [6.409, 3.105, 11.853], [6.38, 4.493, 9.607], [4.158, 11.741, 13.842], [4.192, 1.449, 15.895], [6.26, 2.88, 15.68], [6.319, 4.572, 13.751], [4.153, 6.091, 9.555], [4.205, 7.649, 11.814], [6.261, 9.228, 11.601], [6.217, 10.384, 9.466], [4.377, 5.96, 13.797], [4.178, 7.528, 15.869], [6.381, 8.932, 15.579], [6.363, 10.414, 13.706], [-0.012, 11.762, 17.696], [0.0, 1.268, 19.853], [2.055, 2.777, 19.995], [2.02, 4.36, 17.996], [-0.003, 11.645, 22.01], [8.32, 1.285, 24.164], [2.069, 2.792, 24.143], [2.077, 4.277, 22.064], [8.32, 5.957, 17.748], [8.322, 7.265, 19.941], [2.055, 8.762, 19.863], [1.977, 10.237, 17.719], [8.321, 5.77, 22.023], [8.322, 7.233, 24.126], [2.064, 8.737, 24.103], [2.082, 10.185, 21.994], [4.164, -0.114, 17.822], [4.162, 1.33, 19.946], [6.268, 2.784, 19.925], [6.287, 4.37, 17.898], [4.166, -0.117, 22.045], [4.166, 1.337, 24.146], [6.256, 2.803, 24.129], [6.247, 4.267, 22.022], [4.15, 5.78, 18.016], [4.158, 7.307, 20.045], [6.263, 8.755, 19.868], [6.337, 10.252, 17.742], [4.165, 5.772, 22.089], [4.165, 7.273, 24.159], [6.262, 8.741, 24.121], [6.242, 10.177, 22.003], [-0.005, 11.644, 26.198], [0.003, 1.285, 28.235], [2.073, 2.796, 28.246], [2.083, 4.298, 26.195], [-0.007, 11.606, 30.362], [8.309, 1.286, 32.477], [2.1, 2.7, 32.327], [2.088, 4.283, 30.321], [8.322, 5.776, 26.231], [8.327, 7.213, 28.352], [2.064, 8.72, 28.277], [2.023, 10.224, 26.199], [8.317, 5.762, 30.476], [8.257, 7.327, 32.557], [2.075, 8.73, 32.507], [2.081, 10.16, 30.383], [4.166, -0.123, 26.241], [4.164, 1.328, 28.352], [6.256, 2.795, 28.278], [6.245, 4.288, 26.208], [4.179, -0.169, 30.432], [4.208, 1.245, 32.585], [6.254, 2.779, 32.443], [6.244, 4.272, 30.375], [4.167, 5.774, 26.221], [4.165, 7.261, 28.294], [6.266, 8.718, 28.323], [6.301, 10.215, 26.229], [4.176, 5.772, 30.38], [4.217, 7.346, 32.415], [6.234, 8.908, 32.704], [6.252, 10.145, 30.443]]}, "run_times": ["r²SCAN+rVV10 relaxation of a strained layer in VASP, 2 runs (32 atoms): 2,017 to 3,053 s each on 16 vCPUs (AMD EPYC).", "r²SCAN and HSE06 levels of a strained layer in VASP, 2 runs (32 atoms): 1,768 to 2,075 s each on 16 vCPUs (AMD EPYC, Intel Xeon).", "r²SCAN levels of a strained layer, without and with spin–orbit coupling, in VASP, 2 runs (32 atoms): 625 to 842 s each on 16 vCPUs (AMD EPYC, Intel Xeon).", "r²SCAN relaxation of the superlattice in VASP (128 atoms): 2,627 s on 60 vCPUs (Intel Xeon)."]}